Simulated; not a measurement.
{"formula": "C16H10BrNO2", "space_group": "P-1", "property": "band gap under pressure", "method": {"name": "r²SCAN+rVV10, from cells of slightly less and more volume with the shape and atoms relaxed, at 0 K", "program": "dft", "known_error": "In our tests of r²SCAN on nine mostly stiff crystals without moments, the gap's dE/d ln V was on average 1.0 eV from the measured one and its dE/dP 7 meV per GPa, though a soft crystal's error per GPa can be many times that."}, "notes": ["Its molecules, chains or layers are only weakly bound to one another, so the modulus, and any slope per GPa, is rough.", "The remaining notes are on the crystal's structure and ground state.", "In a crystal of molecules, the gap in r²SCAN+rVV10 was typically 35 to 45% narrower than by G₀W₀ in our tests."], "caution": "Some of these results are doubtful; see the notes after them.", "values": {"gap_slope_with_pressure_meV_per_GPa": null, "gap_slope_with_log_volume_eV": null, "least_direct_gap_slope_with_log_volume_eV": 1.36, "hydrostatic_bulk_modulus_GPa": 10.2}, "structure": {"cell": {"a": 7.25, "b": 7.943, "c": 12.156, "alpha": 108.86, "beta": 93.82, "gamma": 101.99}, "sites": [["C", "2i", 0.0177, 0.0773, 0.3175], ["C", "2i", 0.0421, 0.2635, 0.7674], ["C", "2i", 0.0798, 0.8869, 0.5916], ["C", "2i", 0.1373, 0.1104, 0.8874], ["C", "2i", 0.1434, 0.401, 0.8802], ["C", "2i", 0.1859, 0.5899, 0.9155], ["C", "2i", 0.1952, 0.2066, 0.3178], ["C", "2i", 0.1974, 0.3101, 0.9529], ["C", "2i", 0.2122, 0.3958, 0.363], ["C", "2i", 0.2883, 0.6874, 0.0274], ["C", "2i", 0.2948, 0.4053, 0.0648], ["C", "2i", 0.3404, 0.5966, 0.101], ["C", "2i", 0.3529, 0.1418, 0.2791], ["C", "2i", 0.3852, 0.5173, 0.3724], ["C", "2i", 0.4574, 0.5479, 0.6646], ["C", "2i", 0.4746, 0.7361, 0.7122], ["H", "2i", 0.0314, 0.7681, 0.5128], ["H", "2i", 0.0886, 0.4474, 0.3884], ["H", "2i", 0.1417, 0.6607, 0.8596], ["H", "2i", 0.322, 0.4528, 0.6568], ["H", "2i", 0.3267, 0.8359, 0.0563], ["H", "2i", 0.3354, 0.3345, 0.1216], ["H", "2i", 0.341, 0.9954, 0.2457], ["H", "2i", 0.3531, 0.7884, 0.742], ["H", "2i", 0.3949, 0.6633, 0.4086], ["H", "2i", 0.4186, 0.6756, 0.188], ["O", "2i", 0.028, 0.7137, 0.3183], ["O", "2i", 0.1662, 0.9838, 0.9149], ["N", "2i", 0.0408, 0.0915, 0.7774], ["Br", "2i", 0.3078, 0.0411, 0.5833]], "relaxed_in": "r²SCAN+rVV10", "starting_structure": "a measured one from the Crystallography Open Database"}, "ground_state": {"method": "r²SCAN+rVV10", "program": "dft", "energy_above_hull_meV_per_atom": 277, "band_gap_eV": 2.46, "magnetic_order": "none"}, "notes_on_the_results": {"notes": ["With 2% less and more volume (steps of 0.02 in ln V), and the shape and atoms relaxed, the pressure changes by +0.22 and −0.18 GPa, which is a bulk modulus of 10.2 GPa. Each 1% of volume changes a by 0.52%, b by 0.12% and c by 0.23%, and the angles too.", "The r²SCAN+rVV10 gap changes by −38 meV when squeezed and by +29 meV when stretched. Those make no single slope, as the top of the valence bands moves to another k-point when stretched. The squeezed side alone gives a dE/d ln V of 1.91 eV and the stretched side 1.46, and neither counts as a result.", "The least direct gap changes by −28 meV when squeezed and by +26 meV when stretched, so its dE/d ln V is 1.36 eV and its dE/dP is −133.8 meV per GPa.", "The remaining notes are on the crystal's structure and ground state.", "Its volume ends 8% smaller than in the measured structure from which it began. The calculation leaves out thermal and zero-point expansion.", "The crystal's relaxation began in space group P1 with 60 atoms in the primitive cell, and ended within 0.03 Å of the higher symmetry of space group P-1."]}, "run_times": {"this_property": ["r²SCAN+rVV10 relaxation in a fixed cell, 11 runs (60 atoms, 75 k-points): from 79 s (1 step) to 7.5 min (10 steps) on 16 vCPUs (Intel Xeon), summing to 51 min.", "r²SCAN+rVV10 single point with band energies, 3 runs (60 atoms, 18 k-points): from 41 s (bands at 43 k-points) to 49 s (bands at 52 k-points) on 16 vCPUs (Intel Xeon), summing to 2.2 min.", "Together these used 14 vCPU-hours."]}}